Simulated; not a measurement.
{"formula": "Zr2BiSb2", "space_group": "P4/mbm", "property": "optical response and colour of a metal", "method": {"name": "r²SCAN", "program": "dft", "known_error": "In our tests on 21 metals, its reflectance near 633 nm missed the measured one by 4 percentage points in the median, but by 19 to 28 in copper, TiN and AuAl₂, and in an earlier test by 38 in VN."}, "notes": ["The spectrum is that of independent particles, without local fields or spin–orbit coupling. The free electrons' damping isn't calculated, but taken as 0.1 eV. The transitions between bands are smeared by 0.1 eV, and their lifetimes, which would smooth peaks and dips, are left out.", "A reflectance is a flat surface's at normal incidence, and the colour is that of its mirror reflection in daylight. They and ε are means over polarisations. The film is free-standing and has that mean ε, and the sunlight is AM1.5G. The sphere is far smaller than the wavelength, and a value for a range is a mean over photon energy. The dip is the lowest clear local minimum from 390 to 750 nm, and its place is only rough.", "The lowest plasmon is taken as the first energy at which ε₁ rises through zero with an ε₂ under 2, or under 5 if that zero is sharp. The strongest peak of energy loss can lie far higher. Over 8 eV ε₁ often grazes zero, so the plasmon can be many eV wide, and another zero could have counted. Its energy hasn't been tested against measurement."], "values": {"unscreened_plasma_energy_of_free_electrons_eV": 3.1, "least_unscreened_plasma_energy_over_polarisations_eV": 2.9, "polarisation_of_plasmon_and_onset": "along c", "lowest_plasmon_eV": 16.82, "interband_onset_eV": null, "reflectance_percent": {"450 nm": 48, "550 nm": 50, "633 nm": 52, "650 nm": 53}, "permittivity_at_633_nm": {"ε1": 4.4, "ε2": 20}, "dip_in_reflectance": {"wavelength_nm": 440, "reflectance_percent": 48}, "interband_ε2": {"0.5 eV": 42, "0.75 eV": 33, "1 eV": 30, "1.25 eV": 25, "1.5 eV": 23, "2 eV": 19, "3 eV": 18, "5 eV": 11}, "colour_CIELAB": {"L*": 76, "a*": -1, "b*": 1, "C*": 1}, "sunlight_absorbed_by_an_opaque_piece_percent": 46, "daylight_through_a_10_nm_film_percent": 22, "width_of_hyperbolic_range_eV": 0.0, "absorption_of_a_small_sphere_in_water_um2_per_um3": {"400 to 700 nm": 12, "700 to 1350 nm": 4.7}, "mean_interband_ε2_from_800_to_2500_nm": 29}, "structure": {"cell": {"a": 8.073, "c": 3.793}, "sites": [["Zr", "4g", 0.1515, 0.6515, 0], ["Bi", "2a", 0, 0, 0], ["Sb", "4h", 0.3584, 0.8584, 0.5]], "relaxed_in": "r²SCAN", "starting_structure": "a calculated one from the Alexandria database"}, "ground_state": {"method": "r²SCAN", "program": "dft", "energy_above_hull_meV_per_atom": 98, "magnetic_order": "none"}, "notes_on_the_results": {"notes": ["The free electrons' plasma energy is 3.10 eV (2.9 across c and 3.5 along c). The plasmon is given for light polarised along c, where the crystal conducts best. That polarisation's ε₁ first rises through zero at 0.71 eV, but with an ε₂ of 49 that is too damped to count as a plasmon. The lowest zero that is sharp, or has little loss, is the plasmon at 16.82 eV.", "For light polarised along c, the ε₂ of the transitions between bands is already over 1 at 0.3 eV, the lowest energy that is looked at, so no onset is given. A clear window, in which it stays under 1 just above the plasmon, is looked for only where the plasmon lies under 5 eV.", "At 633 nm, by axis, ε is 7.8 + 22i across c and −2.4 + 17i along c. Depending on the polarisation, it reflects 51% across c and 54% along c, a contrast of 3 points.", "The absorption of a small sphere of it in water has no strong, clear peak between 0.5 and 5 eV, but rises to 51 μm² per μm³ by 5 eV. The sphere's plasmon needs ε₁ near −3.5 and a small ε₂.", "From 0.74 eV to 1.55 eV, ε₁ is negative for one polarisation and positive for another, and that is the widest of several such stretches. But to count as hyperbolic it has to be larger in size than ε₂ in both, and no such range is 0.05 eV wide. Within that stretch it comes nearest at 1.20 eV, where ε is 11 + 26i across c and −9.0 + 30i along c.", "The remaining notes are on the crystal's structure and ground state.", "Spin–orbit coupling takes the ground state's density of states at the Fermi level from 0.48 to 0.58 per eV per atom."]}, "run_times": {"this_property": ["r²SCAN single point with independent-particle optics (10 atoms, 252 k-points, 63-point k-mesh for the optics, 159 bands, k·p interpolation between the k-points): 45 s on 4 vCPUs (AMD EPYC)."]}}